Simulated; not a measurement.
{"formula": "Ca2Rh3As2", "space_group": "C2/m", "property": "electric field gradients and quadrupole couplings", "method": {"name": "r²SCAN", "program": "dft", "known_error": "In our tests on 74 crystals, 83 quadrupole couplings of various elements lay typically 10% from the measured ones, and within 25% four times in five, though small ones can be far off."}, "notes": ["The gradients are for atoms at rest. Vzz is the tensor's principal value of largest size. A coupling is the size of eQVzz/h, for the isotope's tabulated quadrupole moment Q (Stone, IAEA, INDC(NDS)-0833, 2021). A site's number counts its element's sites in the structure's order."], "caution": "Some of these results are doubtful; see the notes after them.", "structure": {"cell": {"a": 10.588, "b": 3.8, "c": 7.084, "beta": 114.13}, "sites": [["Ca", "4i", 0.3751, 0, 0.2345], ["Rh", "2a", 0, 0, 0], ["Rh", "4i", 0.1396, 0, 0.4324], ["As", "4i", 0.3492, 0, 0.7742]], "relaxed_in": "r²SCAN", "starting_structure": "a calculated one from the Alexandria database"}, "values": {"sites": {"Ca": {"Vzz_1e21_V_per_m2": 1.99, "asymmetry": 0.39, "isotope": "43Ca", "quadrupole_coupling_size_MHz": 1.96, "highest_NQR_line_MHz": 0.414}, "Rh1": {"Vzz_1e21_V_per_m2": -9.04, "asymmetry": 0.33}, "Rh2": {"Vzz_1e21_V_per_m2": -5.72, "asymmetry": 0.37}, "As": {"Vzz_1e21_V_per_m2": -2.58, "asymmetry": 0.27, "Vzz_axis": "at 60° to its shortest bond (to Rh)", "isotope": "75As", "quadrupole_coupling_size_MHz": 19.4, "highest_NQR_line_MHz": 9.8}}}, "ground_state": {"method": "r²SCAN", "program": "dft", "energy_above_hull_meV_per_atom": 102, "magnetic_order": "none"}, "notes_on_the_results": {"notes": ["By Löwdin's projections, As's p orbital along the axis of Vzz holds 1.29 electrons, and the two across it 1.18 each on average. These counts move charge from anions to cations, so they compare only between sites with like neighbours, and to about 0.03 electron. In our tests an imbalance of under 0.2 electron followed the gradient poorly.", "At Ca, Rh1 and Rh2, a coarser mesh of k-points may change the gradient by up to a quarter, or by 0.04 × 10²¹ V/m² where it is small."]}, "run_times": {"this_property": ["r²SCAN single point with electric field gradients, 2 runs (7 atoms): 26 s (1,470 k-points) and 32 s (3,159 k-points) on 16 vCPUs (Intel Xeon).", "r²SCAN single point (7 atoms, 756 k-points): 15 s on 16 vCPUs (Intel Xeon).", "Together these used 19 vCPU-minutes."]}}